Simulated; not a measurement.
{"formula": "Mn0.5Co0.5Pt3", "space_group": "Pm-3m", "property": "random alloy", "of": {"alloy": "Mn1-xCoxPt3", "x": 0.5}, "method": {"name": "r²SCAN on a special quasirandom cell of 64 atoms, at 0 K and without the entropy of mixing", "program": "The DFT code, and icet 4.0 for the arrangement", "known_error": "We have no test on such alloys, and in our tests on eight alloys of two metals, the mixing energy missed the measured or fitted one by 17 meV per atom on average, and by 48 in Cu–Au."}, "notes": ["Those differ slightly, which adds to the error of any difference between the runs, and can by itself fail a check.", "In our tests on metals, r²SCAN made strong magnets' moments 14% too large on average, and gave moments to many that have no magnetic order, which can also shift a mixing energy.", "Spin–orbit coupling is left out, though it is strong on Pt, and can change or remove the moments, and with them the order and any gap.", "The distances are means over each shared site's 12 nearest atoms.", "r²SCAN puts the magnetic metals Cr, Fe and Co too low in energy beside many of their compounds, so one that has been made can seem unstable, most of all where that element is among its competing phases. In our tests, the formation energies of CoSb, Co₂P, Zr₂Co, HfCo₂, FeGe, FeSi and Cr₃Si lay about 0.1 to 0.2 eV per atom above measured ones, but those of Pt's alloys with Cr or Fe (CrPt₃, FePt, FePt₃ and Fe₃Pt) lay about as far below."], "structure": {"cell": {"a": 3.892}, "sites": [[{"Mn": 0.5, "Co": 0.5}, "1a", 0, 0, 0], ["Pt", "3c", 0, 0.5, 0.5]], "relaxed_in": "r²SCAN", "starting_structure": "one between the relaxed MnPt3 and CoPt3, both begun in the structure of MnPt3, which is a measured one from the Crystallography Open Database"}, "values": {"mixing_energy_meV_per_atom": 7.8, "interaction_parameter_eV_per_shared_site": 0.125, "formation_energy_eV_per_atom": -0.317, "net_spin_moment_μB_per_atom": 0.98, "mean_sizes_of_spin_moments_in_atomic_spheres_μB": {"Co": 2.32, "Mn": 4.08, "Pt": 0.27}, "density_g_per_cm3": 18.09, "volume_Å3_per_atom": 14.73, "volume_above_vegards_law_percent": 0.1, "mean_nearest_neighbour_distances_Å": {"Mn–Pt": 2.76, "Co–Pt": 2.74}}, "ground_state": {"method": "r²SCAN", "program": "dft", "energy_above_hull_meV_per_atom": 8}, "notes_on_the_results": {"notes": ["The mixing energy takes the end members on their usual meshes, and would be 8.5 meV per atom with them on the cell's own k-points. In our tests on small cells of metals, the k-points left errors of up to 4 meV per atom in the mixing energy.", "The cell's spins were started in the ferromagnetic order that was found for MnPt3, but any on Co as they lie in CoPt3. No other start was tried, so a lower state may exist, and a real alloy's spins may be disordered. The mixing energy is taken from each end member's own lowest state, which for CoPt3 is ferromagnetic.", "MnPt3 has no spin on some or all of the sites of Pt, whose spins were started all parallel, which needn't be their own order.", "The structure is the supercell's average, in MnPt3's symmetry, and the atoms lie up to 0.02 Å from its sites. A learned potential took the relaxation's first steps, and DFT finished it.", "The formation energy is relative to ferromagnetic fcc Co (lower in r²SCAN than its usual form), antiferromagnetic δ-Mn (lower in r²SCAN than its usual form) and fcc Pt."]}, "run_times": {"this_property": ["r²SCAN single point, 10 runs (spin-polarised): from 4 s (4 atoms, 686 k-points, light settings) to 65 s (8 atoms, 1,728 k-points) on 4 vCPUs, summing to 2.7 min.", "r²SCAN relaxation (4 atoms, 686 k-points, spin-polarised, 4 steps): 4 s on 4 vCPUs (AMD EPYC 9R45).", "r²SCAN relaxation, 2 runs (spin-polarised): 6 s (4 atoms, 3,456 k-points, 4 steps) and 22 s (8 atoms, 1,728 k-points, 5 steps) on 16 vCPUs (AMD EPYC).", "r²SCAN single point with band energies (4 atoms, 3,456 k-points, bands at 140 k-points, spin-polarised): 17 s on 4 vCPUs (Intel Xeon 6975P-C).", "r²SCAN single point with density of states (4 atoms, 2,916 k-points, spin-polarised): 9 s on 4 vCPUs (Intel Xeon 6975P-C).", "r²SCAN+SOC single point with density of states (4 atoms, 2,916 k-points): 4.8 min on 4 vCPUs (Intel Xeon 6975P-C).", "The learned potential PET-OMat, first guess at the structure, which DFT may not use (4 atoms): 10 s on 4 vCPUs (Intel Xeon).", "r²SCAN single point, 10 runs: from 5 s (4 atoms, 686 k-points, light settings) to 51 s (8 atoms, 810 k-points, spin-polarised) on 4 vCPUs (Intel Xeon), summing to 2.6 min.", "r²SCAN single point, 2 runs (spin-polarised): 24 s (16 atoms, 256 k-points, light settings) and 30 min (64 atoms, 5×5×5 k-mesh) on 16 vCPUs (Intel Xeon).", "r²SCAN relaxation (4 atoms, 686 k-points, spin-polarised, 5 steps): 17 s on 4 vCPUs (Intel Xeon).", "r²SCAN relaxation, 2 runs (spin-polarised, 4 steps): 9 s (4 atoms, 3,456 k-points) and 6.6 min (64 atoms, 48 k-points) on 16 vCPUs (AMD EPYC).", "r²SCAN single point (8 atoms, 810 k-points, spin-polarised): 50 s on 16 vCPUs (AMD EPYC).", "r²SCAN single point with band energies (4 atoms, 3,456 k-points, bands at 140 k-points, spin-polarised): 30 s on 4 vCPUs (Intel Xeon).", "The learned potential PET-OMat, relaxations of the shaken end members, with the choice of their supercell (64 atoms): 15 s on 4 vCPUs (Intel Xeon).", "icet and the learned potential PET-OMat, search for a special quasirandom structure, and its relaxation to start DFT from (64 atoms): 16 s on 4 vCPUs (Intel Xeon).", "Together these used 11 vCPU-hours.", "Of these, the runs added for a random alloy's supercell (methods run: r²SCAN, a learned potential) used 11 vCPU-hours.", "A calculation may also rest on runs that weren't added for it.", "Its runs, timed or not, include those on its pure end members."]}}